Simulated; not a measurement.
{"formula": "Zr4Pt2N", "space_group": "Fd-3m", "property": "vacancy", "of": {"defect": "Pt vacancy", "charge": 0}, "method": {"name": "r²SCAN supercell, relaxed in a fixed cell", "program": "dft", "known_error": "In 25 pure metals the vacancy's energy was 0.3 eV from the measured one on average and up to 1.1 eV off; no alloy or metallic compound was checked, and of magnetic compounds only two oxides, whose O vacancies were 0.3 and 0.9 eV too high."}, "notes": ["It is in a supercell of 56 atoms that repeats every 8.8 Å.", "In the compound the chemical potential of Pt is at most its element's, and wherever it is lower, the vacancy costs less by as much.", "The values leave out spin–orbit coupling."], "caution": "Some of these results are doubtful; see the notes after them.", "values": {"formation_energy_with_its_atom_put_in_its_element_eV": 3.6, "the_same_with_no_atom_moved_eV": 4.01, "element_as": "fcc Pt (space group Fm-3m)", "change_of_net_moment_muB": null}, "structure": {"origin_choice": 2, "cell": {"a": 12.514}, "sites": [["Zr", "16c", 0, 0, 0], ["Zr", "48f", 0.4427, 0.125, 0.125], ["Pt", "32e", 0.2194, 0.2194, 0.2194], ["N", "16d", 0.5, 0.5, 0.5]], "relaxed_in": "r²SCAN", "starting_structure": "a calculated one from the Materials Project"}, "ground_state": {"method": "r²SCAN", "program": "dft", "energy_above_hull_meV_per_atom": 1, "magnetic_order": "none"}, "notes_on_the_results": {"notes": ["Relaxing moves the nearest atoms: 9 Zr by between 0.25 Å inwards and 0.06 Å outwards.", "A learned potential (PET-OMat) gave DFT its first guess, and found no other low minimum by pushing the atoms around this vacancy.", "It came out with a moment of 0.9 μB, which isn't settled, since r²SCAN gives false moments to some non-magnetic metals."]}, "run_times": {"this_property": ["The learned potential PET-OMat, relaxations of a supercell with a vacancy (55 atoms, 1 defect position): 40 s on 16 vCPUs (AMD EPYC).", "r²SCAN relaxation in a fixed cell, 3 runs (25 k-points): from 53 s (55 atoms, 5 steps) to 3.8 min (55 atoms, spin-polarised, 4 steps) on 16 vCPUs (AMD EPYC), summing to 5.5 min.", "r²SCAN single point, 4 runs (55 atoms, spin-polarised): from 93 s (25 k-points) to 11 min (200 k-points) on 16 vCPUs (AMD EPYC), summing to 18 min.", "r²SCAN single point, 2 runs (28 atoms): 25 s (50 k-points) and 85 s (400 k-points) on 4 vCPUs (Intel Xeon 6975P-C).", "Together these used 6.6 vCPU-hours.", "Its runs, timed or not, include those on the perfect crystal, but not any shared ones behind its element's energy."]}}